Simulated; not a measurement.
{"formula": "Ge4SeS3", "space_group": "P-1", "property": "point defect", "of": {"defect": "Nd on Ge's site", "site": ["Ge", "2i", 0.3783, 0.2492, 0.8776]}, "method": {"name": "r²SCAN+rVV10 supercell at one k-point, searched from several starting structures in PBEsol, corrected for its size, and set against HSE06's band edges, with the energies of the states that are stable or nearly so from a larger supercell of 144 atoms, with the 4f electrons of Nd held in the core, as many as Nd³⁺ has", "program": "VASP 6.6.1, with our DFT code for the band edges and the permittivity, and pydefect 0.10.1 for the correction", "known_error": "This sort of defect wasn't checked systematically, but donors' levels deeper than 0.1 eV were 0.4 eV from measured ones on average, and anion vacancies' 0.6 eV; any level at which the 4f shell of Nd gains or loses an electron is missing, and so is any charge that needs one; formation energies were 0.5 eV off for Schottky and Frenkel pairs, nearly all in halides, and a like calculation of neutral oxygen vacancies was 0.8 eV off; those tests had no larger supercell."}, "notes": ["The 4f electrons of Nd are held in the core, so any band edge, level or trapping that they would bring is left out.", "A DX centre isn't ruled out, since the search has missed that deep state of charge −1 in other such donors. Only the nearest neighbours are listed, so longer bonds may be left out. An element's sites are numbered in the order in which the structure lists them.", "The remaining notes are on the crystal's structure and ground state.", "The gap in r²SCAN+rVV10 is typically 20 to 30% too narrow, by our tests."], "values": {"host_band_gap_eV": 1.63, "stable_charges": [1, 0], "further_charges_may_be_stable": true, "transition_levels": [{"charges": "+1/0", "above_valence_band_eV": 1.62, "below_conduction_band_eV": 0.01, "kind": "shallow donor"}], "formation_energy_with_fermi_level_at_valence_band_top_eV": {"+1": 0.36, "0": 1.98}, "formation_energy_with_fermi_level_in_mid_gap_eV": 1.18, "growth_for_these_energies": {"favours_the_defect": "most", "chemical_potentials_from_elements_at_0_K_eV": {"Nd": -5.31, "Ge": 0.0}, "in_equilibrium_with": ["the phases into which the crystal would decompose, in its place", "elemental Ge", "solid GeSe from Alexandria", "solid Nd₄Ge₃S₁₂ from the Materials Project"]}}, "structure": {"cell": {"a": 5.772, "b": 5.772, "c": 11.264, "alpha": 101.97, "beta": 101.65, "gamma": 101.43}, "sites": [["Ge", "2i", 0.114, 0.2517, 0.117], ["Ge", "2i", 0.2436, 0.624, 0.6295], ["Ge", "2i", 0.2426, 0.8628, 0.3712], ["Ge", "2i", 0.3783, 0.2492, 0.8776], ["Se", "2i", 0.2989, 0.2984, 0.3498], ["S", "2i", 0.194, 0.2135, 0.6569], ["S", "2i", 0.2077, 0.6945, 0.1495], ["S", "2i", 0.2967, 0.8087, 0.8512]], "relaxed_in": "r²SCAN+rVV10", "starting_structure": "an ordered model of a disordered alloy, made by putting other elements into a structure from the Materials Project or the Crystallography Open Database and relaxing it with the learned potential PET-OMat"}, "ground_state": {"method": "r²SCAN+rVV10", "program": "our DFT code", "energy_above_hull_meV_per_atom": 27, "magnetic_order": "none"}, "notes_on_the_results": {"notes": ["Charges from +1 to −1 were calculated, in a supercell of 64 atoms whose images lie 11.5 Å apart. There, at one mean-value k-point, away from Γ, VASP relaxed 27 defect structures with PBEsol, and then, with r²SCAN+rVV10, the best at each charge that the defect held. A relaxation stops, often at its first step in the second functional, once it is predicted to gain under 4 meV more in the first or 8 meV in the second, and that gain is counted. One that runs out of steps may have up to 50 meV left. The size correction (after Kumagai and Oba) uses a static permittivity of 17 to 21 by axis. Each of three sites of Ge had its own search through the charges. The numbers here are for the site Ge4, on which the defect costs least in r²SCAN+rVV10, to within 0.05 eV, at a charge of +1. Of the four sites that Ge has, only three were calculated.", "Aligned by the mean electrostatic potential, HSE06's valence-band top lies 0.18 eV below r²SCAN+rVV10's, and its conduction-band bottom 0.22 eV above r²SCAN+rVV10's, whose gap is 1.24 eV with the supercell's settings. Unless it is said below, a deep level stays put while those edges move, so its depth changes by that edge's shift.", "With r²SCAN+rVV10, VASP also relaxed the states that are stable or nearly so in a larger supercell, of 144 atoms whose images lie 15.3 Å apart, and corrected them likewise. That changed their energies by −0.06 eV at +1. The results include those changes, while the structures and any other state's energy are the first cell's. Counting from the valence-band top, the first cell alone gave (+1/0) shallow, about 0.012 eV from the conduction-band bottom by a hydrogen-like model.", "The level (+1/0) is shallow: no deeper state of its electron was found by a search that began in PBEsol, and a hydrogen-like model with a calculated band mass of 0.31 free-electron masses binds it by roughly 0.012 eV.", "At a charge of +1, it has 7 S at 2.87 to 3.31 Å and 2 Ge at 3.08 Å, where Ge had 3 S at 2.44 Å, and lies 0.6 Å off the site.", "These energies put the crystal 27 meV per atom above its competing phases of other formulas, which is within the functional's error, so it is taken as level with them, which narrows the chemical potentials' range or fixes them.", "The levels on the other sites are only for information, and are from r²SCAN+rVV10's energies in the first supercell, counted from HSE06's valence-band top. On Ge1 it costs 0.03 eV more in mid-gap, and has (+1/0) shallow, about 0.012 eV from the conduction-band bottom by a hydrogen-like model. On Ge3 it costs 0.08 eV more in mid-gap, and has (+1/0) shallow, about 0.012 eV from the conduction-band bottom by a hydrogen-like model."]}, "run_times": {"this_property": ["Our DFT code, r²SCAN single point, 2 runs (16 atoms): 17 s (32 k-points) and 72 s (120 k-points) on 4 vCPUs (Intel Xeon).", "Our DFT code, r²SCAN single point with band energies (16 atoms, 32 k-points, bands at 139 k-points): 3 s on one H100 GPU.", "Our DFT code, r²SCAN single point with band energies, 3 runs (16 atoms): from 23 s (32 k-points, bands at 15 k-points) to 30 s (64 k-points, bands at 4 k-points) on 4 vCPUs (Intel Xeon), summing to 81 s.", "Our DFT code, HSE06 single point with band energies (16 atoms, 60 k-points, bands at 6 k-points): 4.5 min on 32 vCPUs (AMD EPYC).", "Our DFT code, r²SCAN DFPT Γ-point phonons, permittivity and Born charges with their ground state (16 atoms, 84 k-points, further k-points of its own for the field's response): 2.9 min on 16 vCPUs (AMD EPYC).", "pydefect, finite-size charge corrections, 25 runs: 2 to 3 s each on 4 vCPUs, summing to 51 s.", "Its runs, timed or not, include those on the perfect crystal, and any on an element, but not those behind its hull of competing phases."]}}